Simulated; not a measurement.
{"formula": "Sr3PdGa10O20", "space_group": "C2/m", "property": "electronic permittivity and Born charges", "method": {"name": "HSE06 perturbation theory, with the ions held, on the structure from r²SCAN", "program": "dft", "known_error": "In our tests of HSE06 on 19 crystals without moments, the electronic permittivity was typically 2% from the measured one, and at worst 35% too low."}, "notes": ["The indices and the reflectance, at normal incidence, hold well below the gap and above the vibrations, and the polarisability is by Clausius and Mossotti's relation. A single permittivity is a mean over directions, and the single index and the reflectance follow from the mean electronic permittivity. The principal indices are listed lowest first, and the birefringence is their spread.", "Tensors have x along a and y in the plane of a and b, and a Born tensor is that of the atom at its site's listed position, with a row for each direction of the field. An element's sites are numbered in the structure's order.", "The structure's stability wasn't tested in HSE06.", "The remaining notes are on the crystal's structure and ground state.", "In our tests on compounds of Rh, Ir, Pd, Pt or Au with oxygen or a halogen, the gap in r²SCAN was typically 30 to 50% narrower than HSE06's, which may itself be too wide."], "structure": {"cell": {"a": 15.509, "b": 11.621, "c": 5.153, "beta": 108.75}, "sites": [["Sr", "2a", 0, 0, 0], ["Sr", "4i", 0.2749, 0, 0.291], ["Pd", "2b", 0, 0.5, 0], ["Ga", "4h", 0, 0.3672, 0.5], ["Ga", "8j", 0.1385, 0.2838, 0.168], ["Ga", "8j", 0.1424, 0.1361, 0.6549], ["O", "4i", 0.0943, 0, 0.4948], ["O", "4i", 0.4326, 0, 0.6019], ["O", "8j", 0.0752, 0.382, 0.8876], ["O", "8j", 0.0802, 0.2528, 0.4248], ["O", "8j", 0.1408, 0.1407, 0.011], ["O", "8j", 0.2407, 0.3632, 0.3493]], "relaxed_in": "r²SCAN", "starting_structure": "a guess, made by putting other elements into another crystal's structure, and relaxing or resizing it with learned potentials"}, "values": {"electronic_permittivity": 3.45, "refractive_index": 1.86, "principal_refractive_indices": [1.81, 1.862, 1.9], "birefringence": 0.09, "reflectance_below_the_gap": 0.09, "electronic_polarisability_Å3_per_formula_unit": 47.2, "electronic_permittivity_tensor": [[3.31, 0, -0.1], [0, 3.47, 0], [-0.1, 0, 3.58]], "born_charges_e": [{"site": "Sr1", "mean": 2.64, "tensor": [[2.67, 0, 0.26], [0, 2.49, 0], [0.23, 0, 2.75]]}, {"site": "Sr2", "mean": 2.58, "tensor": [[2.7, 0, 0.07], [0, 2.32, 0], [0.25, 0, 2.72]]}, {"site": "Pd", "mean": 2.7, "tensor": [[2.44, 0, -0.72], [0, 2.73, 0], [-0.54, 0, 2.93]]}, {"site": "Ga1", "mean": 3.17, "tensor": [[2.74, 0, -0.81], [0, 3.06, 0], [-0.66, 0, 3.73]]}, {"site": "Ga2", "mean": 2.81, "tensor": [[2.72, -0.31, 0.52], [-0.27, 2.96, -0.4], [0.01, 0, 2.74]]}, {"site": "Ga3", "mean": 2.83, "tensor": [[2.75, -0.18, -0.19], [-0.14, 3.0, 0.11], [0, -0.18, 2.76]]}, {"site": "O1", "mean": -2.04, "tensor": [[-1.55, 0, -0.18], [0, -2.63, 0], [-0.18, 0, -1.93]]}, {"site": "O2", "mean": -1.89, "tensor": [[-1.42, 0, 0.01], [0, -1.42, 0], [-0.01, 0, -2.82]]}, {"site": "O3", "mean": -1.84, "tensor": [[-1.71, 0.86, -0.12], [0.83, -1.89, 0.07], [0.12, -0.02, -1.92]]}, {"site": "O4", "mean": -2.07, "tensor": [[-2.04, 0.55, 0.36], [0.52, -2.19, 0.35], [0.26, 0.47, -1.97]]}, {"site": "O5", "mean": -2.04, "tensor": [[-1.67, 0.32, 0.29], [0.19, -2.23, -0.3], [0.19, -0.27, -2.22]]}, {"site": "O6", "mean": -1.94, "tensor": [[-2.55, -0.2, -0.29], [0.03, -1.61, -0.14], [-0.2, -0.17, -1.66]]}]}, "ground_state": {"method": "r²SCAN", "program": "dft", "energy_above_hull_meV_per_atom": 0, "magnetic_order": "none"}, "run_times": {"this_property": ["HSE06 single point (34 atoms, 12 k-points): 47 s on 16 vCPUs (Intel Xeon).", "HSE06 DFPT permittivity and Born charges with their ground state (34 atoms, 12 k-points, further k-points of its own for the field's response): 3.4 min on 32 vCPUs (Intel Xeon).", "Together these used 2.0 vCPU-hours."]}}